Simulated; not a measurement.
{"material": "amorphous C₅₇Si₃₂H₁₁ at 2.362 g/cm³", "family": "covalent amorphous films", "design": {"base": "C", "second": "Si", "second_percent": 32, "third": "H", "third_percent": 11, "fourth": null, "fourth_percent": 0, "packing": 90}, "nominal_atomic_percent": {"C": 57.0, "H": 11.0, "Si": 32.0}, "method": "One cell of this glass, which learned potentials quenched from the melt and DFT then relaxed. One cell's values scatter about the glass's. Springs hindered gas molecules from forming while it was hot, and where there is Si they also hinder any O from bonding to C or H. The density is an input. So fast a quench leaves far more dangling bonds than a real film has, and the composition may really crystallise or unmix. VASP then calculated the cells in r²SCAN+rVV10 at one k-point, without spin. A cell counts as relaxed if no force is over 0.15 eV/Å. A learned potential proposes how the ions follow a strain or a field, and directions in which it slides are pinned. That can leave one cell's modulus a fifth too high. The moduli are Voigt's averages, an upper bound. Neighbours are counted within 0.4 Å of the sum of their covalent radii but not across four-membered rings, and their means are over the atoms other than hydrogen. The mean bond length averages each kind of bond's median, and leaves out bonds to hydrogen. The formation energy is from the elements' crystals and molecules, whose runs had their own cutoff and k-meshes, with no correction. The electrons' responses are plain r²SCAN's. The spectrum is of independent electrons on a finer mesh, with the empty bands raised by HSE06's shift. The index is at 633 nm, from ε∞ in a finite field, with that spectrum's dispersion. A defect's absorption can pull a cell's index below √ε∞.", "check_against_measurements": {"summary": "Against measurements on deposited films, at their measured densities, this method's mean error, and its root-mean-square error in a change, were: Young's modulus 15% high and 31% (9 cases, and 4 with no value); index 31% high and 76% (10 cases, and 7 with no value); dielectric constant κ 4% low and 23% (13 cases, and 1 with no value). Over amorphous materials of all sorts, they were 1% high and 2% for 50 bond lengths, and 1% high and 13% for 53 coordination numbers. The index did no better than predicting no change. No formation energy or thermal conductivity was compared.", "properties": {"Young's modulus": {"bar": "missed, with an error in a change of 31%, against a bar of 22% and 143% for predicting no change", "least_change_taken_as_resolved": "37%"}, "dielectric constant κ": {"bar": "missed, with an error in a change of 23%, against a bar of 15% and 40% for predicting no change", "least_change_taken_as_resolved": "27%"}, "mean bond length": {"bar": "missed, with an error in a change of 2.7% among films, against a bar of 2% and 22% for predicting no change", "least_change_taken_as_resolved": "4%"}, "mean coordination number": {"bar": "missed, with an error in a change of 13% (15% among films), against a bar of 10% and 69% for predicting no change", "least_change_taken_as_resolved": "17%"}}, "failed": {"refractive index": "an error in a change of 76%, against a bar of 3.5% and 18% for predicting no change"}}, "atoms_in_the_cell": {"C": 62, "H": 12, "Si": 35}, "density_g_per_cm3": 2.362, "youngs_modulus_gpa": 196.653, "mean_coordination": 3.588, "mean_bond_length_angstrom": 1.794, "formation_energy_ev_per_atom": 0.303, "pressure_gpa": 2.006, "bulk_modulus_gpa": 123.819, "shear_modulus_gpa": 79.598, "hse06_gap_between_levels_at_gamma_ev": 0.261, "failures": ["It gave no response to a field. Its gap in r²SCAN is under 0.25 eV, which is too narrow for a finite field."], "structure_from_the_learned_potential": {"cubic_cell_side_angstrom": 10.694, "positions_angstrom": {"C": [[0.04, 9.223, 3.228], [4.577, 2.519, 8.15], [1.008, 0.4, 7.381], [0.407, 1.577, 0.855], [3.544, 10.062, 5.931], [8.041, 2.056, 2.831], [2.147, 6.712, 2.016], [3.737, 9.683, 10.038], [0.944, 9.28, 4.364], [5.28, 5.935, 1.682], [1.1, 2.981, 7.042], [9.039, 2.968, 2.884], [3.546, 1.584, 2.908], [1.626, 2.042, 1.384], [7.061, 9.147, 9.935], [0.189, 7.527, 6.181], [0.761, 6.879, 10.575], [0.458, 3.399, 9.953], [7.835, 6.892, 3.763], [9.11, 10.018, 6.51], [10.47, 0.372, 1.318], [2.242, 1.329, 2.426], [9.193, 0.12, 0.632], [1.523, 0.283, 2.966], [6.901, 4.145, 8.6], [3.508, 3.528, 1.389], [0.979, 6.962, 1.376], [7.129, 5.502, 3.942], [1.942, 10.34, 4.104], [6.832, 2.917, 5.5], [7.657, 9.729, 6.173], [8.199, 6.709, 9.042], [4.81, 9.945, 6.449], [4.145, 2.802, 2.417], [4.126, 0.715, 3.869], [6.694, 1.945, 6.424], [1.614, 3.923, 10.537], [5.615, 0.589, 4.023], [5.306, 3.339, 3.01], [5.69, 5.677, 6.459], [1.447, 5.382, 8.096], [8.093, 7.664, 7.863], [9.377, 6.436, 3.626], [8.739, 5.248, 6.363], [3.781, 6.025, 10.231], [1.124, 1.676, 7.14], [4.845, 6.665, 9.264], [10.187, 9.151, 9.052], [0.33, 10.391, 2.424], [10.494, 2.288, 10.481], [2.124, 6.539, 3.488], [2.286, 8.251, 8.117], [6.57, 6.463, 1.056], [2.249, 3.198, 0.873], [4.099, 3.777, 8.026], [4.524, 0.004, 10.478], [0.954, 8.671, 5.597], [7.145, 1.722, 9.829], [5.174, 8.84, 7.373], [2.277, 9.734, 10.479], [9.014, 7.916, 1.098], [3.216, 10.624, 4.653]], "H": [[1.894, 0.039, 10.256], [9.706, 10.343, 5.659], [2.369, 5.498, 3.723], [9.988, 2.779, 2.388], [7.651, 7.141, 7.017], [4.003, 0.793, 0.328], [6.721, 0.053, 8.083], [1.146, 6.717, 3.922], [4.141, 8.339, 1.163], [2.235, 9.662, 0.873], [2.831, 7.18, 4.006], [3.941, 1.659, 7.939]], "Si": [[4.081, 5.558, 5.441], [5.391, 5.176, 8.158], [2.527, 4.189, 7.127], [2.006, 5.596, 9.856], [8.512, 4.995, 8.162], [9.659, 8.43, 7.39], [7.175, 8.41, 4.856], [8.015, 5.117, 0.862], [1.14, 8.526, 9.614], [2.009, 9.581, 6.833], [5.438, 5.114, 3.309], [6.254, 0.219, 5.79], [6.454, 2.378, 8.216], [8.998, 1.355, 9.899], [3.792, 6.906, 1.19], [8.604, 4.788, 3.028], [4.663, 4.601, 0.503], [8.879, 9.199, 10.477], [6.58, 9.792, 3.125], [6.58, 7.257, 10.04], [7.14, 4.792, 5.651], [7.822, 0.479, 1.849], [5.344, 7.475, 6.016], [6.75, 3.562, 10.409], [6.921, 9.22, 7.975], [1.653, 6.86, 7.133], [4.062, 8.311, 8.721], [0.079, 4.089, 8.271], [9.475, 6.592, 10.494], [10.238, 7.652, 2.426], [7.394, 7.753, 2.046], [9.956, 0.1, 8.072], [6.464, 2.248, 3.788], [6.354, 0.094, 10.582], [9.755, 6.277, 5.413]]}}, "structure_relaxed_by_dft": {"cubic_cell_side_angstrom": 10.694, "positions_angstrom": {"C": [[0.083, 9.206, 3.218], [4.537, 2.532, 8.164], [1.023, 0.396, 7.416], [0.387, 1.586, 0.858], [3.536, 10.084, 5.944], [8.064, 2.037, 2.815], [2.165, 6.726, 2.019], [3.747, 9.697, 10.046], [0.968, 9.295, 4.373], [5.288, 5.946, 1.712], [1.123, 2.983, 7.079], [9.062, 2.966, 2.865], [3.568, 1.56, 2.871], [1.618, 2.044, 1.375], [7.069, 9.161, 9.918], [0.19, 7.524, 6.178], [0.759, 6.885, 10.578], [0.445, 3.411, 9.953], [7.842, 6.871, 3.764], [9.105, 10.025, 6.49], [10.451, 0.373, 1.314], [2.25, 1.322, 2.407], [9.179, 0.117, 0.607], [1.531, 0.282, 2.951], [6.882, 4.155, 8.625], [3.515, 3.519, 1.37], [0.984, 6.945, 1.383], [7.152, 5.463, 3.936], [1.945, 10.365, 4.112], [6.831, 2.91, 5.484], [7.646, 9.709, 6.188], [8.217, 6.71, 9.049], [4.801, 9.946, 6.447], [4.168, 2.776, 2.376], [4.142, 0.711, 3.864], [6.651, 1.946, 6.431], [1.602, 3.93, 10.542], [5.644, 0.573, 4.008], [5.323, 3.322, 2.979], [5.741, 5.688, 6.44], [1.431, 5.388, 8.102], [8.086, 7.653, 7.869], [9.39, 6.428, 3.628], [8.77, 5.213, 6.385], [3.803, 6.023, 10.231], [1.135, 1.671, 7.178], [4.856, 6.681, 9.248], [10.182, 9.163, 9.04], [0.343, 10.384, 2.41], [10.472, 2.303, 10.478], [2.13, 6.537, 3.492], [2.277, 8.269, 8.146], [6.591, 6.439, 1.044], [2.242, 3.199, 0.868], [4.081, 3.803, 8.024], [4.526, 0.028, 10.484], [0.98, 8.656, 5.599], [7.127, 1.732, 9.825], [5.158, 8.818, 7.353], [2.283, 9.743, 10.504], [9.023, 7.918, 1.104], [3.22, 10.666, 4.663]], "H": [[1.88, 0.044, 10.277], [9.678, 10.395, 5.635], [2.383, 5.489, 3.704], [10.007, 2.792, 2.35], [7.616, 7.145, 7.025], [3.996, 0.817, 0.336], [6.578, 0.074, 8.081], [1.138, 6.691, 3.918], [4.145, 8.356, 1.185], [2.254, 9.649, 0.9], [2.826, 7.185, 4.029], [3.889, 1.677, 7.946]], "Si": [[4.118, 5.547, 5.406], [5.392, 5.191, 8.137], [2.51, 4.198, 7.131], [2.016, 5.602, 9.86], [8.498, 4.991, 8.183], [9.639, 8.434, 7.375], [7.179, 8.387, 4.853], [8.045, 5.088, 0.868], [1.13, 8.54, 9.638], [2.009, 9.586, 6.851], [5.438, 5.107, 3.326], [6.26, 0.23, 5.789], [6.411, 2.386, 8.215], [8.985, 1.373, 9.885], [3.813, 6.914, 1.195], [8.633, 4.764, 3.037], [4.686, 4.599, 0.513], [8.88, 9.195, 10.476], [6.604, 9.762, 3.111], [6.59, 7.255, 10.03], [7.17, 4.769, 5.651], [7.83, 0.475, 1.837], [5.354, 7.46, 6.012], [6.741, 3.561, 10.431], [6.902, 9.243, 7.968], [1.58, 6.897, 7.207], [4.068, 8.317, 8.724], [0.063, 4.094, 8.275], [9.478, 6.584, 10.502], [10.247, 7.622, 2.43], [7.401, 7.736, 2.05], [9.935, 0.108, 8.066], [6.496, 2.237, 3.774], [6.362, 0.113, 10.578], [9.754, 6.26, 5.419]]}}, "run_times": ["melt and quenches on learned NEPs in LAMMPS, and an anneal on PET-MAD-S 1.6, 6 runs (107 to 110 atoms): 3,047 to 4,116 s each on 4 vCPUs (AMD EPYC, Intel Xeon).", "r²SCAN+rVV10 relaxation in VASP, 6 runs (107 to 110 atoms): 311 to 672 s each on 16 vCPUs (AMD EPYC, Intel Xeon).", "r²SCAN response to a field in VASP (109 atoms): 1,821 s on 16 vCPUs (AMD EPYC).", "r²SCAN+rVV10 force constants in VASP (109 atoms): 440 s on 16 vCPUs (Intel Xeon).", "r²SCAN+rVV10 elastic constants in VASP, 6 runs (107 to 110 atoms): 717 to 1,628 s each on 16 vCPUs (AMD EPYC).", "HSE06 levels in VASP, 4 runs (107 to 109 atoms): 78 to 796 s each on 16 vCPUs (AMD EPYC, Intel Xeon).", "r²SCAN optical spectrum in VASP, 4 runs (107 to 109 atoms): 407 to 624 s each on 16 vCPUs (AMD EPYC).", "r²SCAN response to a field in VASP, with no result, 3 runs: 38 to 58 s each on 16 vCPUs (AMD EPYC, Intel Xeon)."]}